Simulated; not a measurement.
{"formula": "Rb2RuBrCl5", "space_group": "I4mm", "property": "altermagnetism and spin splitting", "method": {"name": "r²SCAN+rVV10", "program": "dft", "known_error": "Its classing of a given order agreed with a second analysis for all 137 antiferromagnets in our tests, so it is as sure as the calculated order and structure."}, "notes": ["These values belong to the calculated collinear order, which may well not be the real one, and another order would have others.", "The remaining notes are on the crystal's structure and ground state.", "Without a U, the gap in r²SCAN+rVV10 of a compound with moments on an open d shell can be several times too narrow.", "r²SCAN+rVV10 can choose the wrong magnetic order, or give one to a crystal that really has none."], "caution": "The crystal's structure or ground state is in some doubt; see the notes after the results.", "structure": {"cell": {"a": 6.973, "c": 10.018}, "sites": [["Rb", "4b", 0, 0.5, 0], ["Ru", "2a", 0, 0, 0.2505], ["Br", "2a", 0, 0, 0.0022], ["Cl", "2a", 0, 0, 0.4863], ["Cl", "8c", 0.2365, 0.2365, 0.2498]], "relaxed_in": "r²SCAN+rVV10", "starting_structure": "a calculated one from the Alexandria database"}, "values": {"is_altermagnet": false, "largest_spin_moment_within_a_sphere_μB": 1.35}, "ground_state": {"method": "r²SCAN+rVV10", "program": "dft", "energy_above_hull_meV_per_atom": 3, "magnetic_order": "antiferromagnetic"}, "notes_on_the_results": {"notes": ["In the calculated order, spins are opposed in 3/4 of the Ru–Ru pairs at 6.97 Å and in half at 7.03 Å. The real crystal's pattern can be another.", "It isn't an altermagnet, since a translation takes one spin's atoms to the other's, which makes the two spins' bands the same at every k-point. None of the orders that were searched is one.", "The remaining notes are on the crystal's structure and ground state.", "In its magnetic order, a distortion strains the crystal by up to 0.2%, which is averaged out in the structure that is given.", "The ground state leaves out spin–orbit coupling, which is strong on Ru, and can change or remove the moments, and with them the order and any gap."]}}